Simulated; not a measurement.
{"formula": "MgCd2S3", "space_group": "Cmc2_1", "property": "Bader charges", "method": {"name": "r²SCAN, with Bader's analysis of the density", "program": "our DFT code", "known_error": "In our tests on over 100 crystals, our DFT code's and VASP's mean charges of an element differed by 0.01 e in the median, and by about 0.3 e at most, in perchlorates, where our DFT code's match a calculation with all the electrons."}, "notes": ["Sites are numbered by element in the order of the structure's list, and are given only where an element's atoms differ by 0.05 e or more.", "A Bader charge is not an oxidation state: in a salt it's usually smaller, and in an alloy it also counts how the atoms share the space.", "Our own script averages the atoms' charges, and gives any maximum of the density on a bond between two like atoms of a non-metal or metalloid to those atoms.", "The remaining notes are on the crystal's structure and ground state.", "The gap in r²SCAN is typically 20 to 30% too narrow, by our tests."], "values": {"mean_charges_e": {"Mg": 1.68, "Cd": 0.95, "S": -1.19}, "charges_of_unlike_sites_e": {"S1": -1.31, "S2": -1.13}, "mean_basin_volumes_Å3": {"Mg": 6.4, "Cd": 20.5, "S": 33.1}}, "structure": {"cell": {"a": 12.341, "b": 7.125, "c": 6.669}, "sites": [["Mg", "4a", 0, 0.1645, 0], ["Cd", "8b", 0.1652, 0.3313, 0.4989], ["S", "4a", 0, 0.1559, 0.3675], ["S", "8b", 0.1617, 0.3289, 0.8817]], "relaxed_in": "r²SCAN", "starting_structure": "a calculated one from the Alexandria database"}, "ground_state": {"method": "r²SCAN", "program": "our DFT code", "energy_above_hull_meV_per_atom": 8, "magnetic_order": "none"}, "run_times": {"this_property": ["Our DFT code, r²SCAN single point with Bader charges (12 atoms, 128 k-points): 18 s on 4 vCPUs (AMD EPYC)."]}}